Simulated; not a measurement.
{"formula": "Na5AgGe2S7", "space_group": "C2/c", "property": "refractive index and optical absorption", "method": {"name": "r²SCAN by independent particles, moved to HSE06's gap, without excitons, local fields, phonons or spin–orbit coupling", "program": "dft", "known_error": "In our tests on 54 crystals with direct gaps over 1.2 eV, it missed the refractive index measured below the gap by 3% on average, while Abbe numbers were about a quarter too high, and absorption near the edge was often only half the measured."}, "notes": ["The onsets share the error of HSE06's gap. In our tests on 80 compounds of Cu or Ag, HSE06 missed the measured gap by 0.35 eV on average, and was usually too narrow.", "The remaining notes are on the crystal's structure and ground state.", "r²SCAN puts Cu's and Ag's filled d levels too high, so such a compound's gap is typically 0.6 to 1.1 eV too narrow, and can close."], "values": {"refractive_index_at_long_wavelengths": 2.11, "electronic_permittivity": 4.46, "refractive_index_at_589_nm": 2.21, "refractive_index_at_589_nm_by_polarisation": {"at 50° from a": 2.16, "at 36° from c": 2.22, "along b": 2.24}, "birefringence_at_long_wavelengths": 0.076, "birefringence_at_589_nm": 0.086, "abbe_number": 15, "onset_of_direct_absorption_at_1_per_μm_eV": 3.37, "onset_above_band_gap_eV": 0.43, "onset_of_direct_absorption_at_10_per_μm_eV": 3.63, "direct_absorption_at_589_nm_per_μm": 0, "efficiency_of_an_ideal_solar_cell_0.5_μm_thick_by_direct_absorption_percent": 2.7}, "structure": {"cell": {"a": 9.154, "b": 10.255, "c": 14.779, "beta": 103.89}, "sites": [["Na", "4a", 0, 0, 0], ["Na", "8f", 0.119, 0.3549, 0.0816], ["Na", "8f", 0.2435, 0.2236, 0.3599], ["Ag", "4e", 0, 0.9166, 0.25], ["Ge", "8f", 0.1592, 0.4223, 0.8603], ["S", "4e", 0, 0.4576, 0.25], ["S", "8f", 0.0625, 0.2368, 0.8928], ["S", "8f", 0.1307, 0.1128, 0.1837], ["S", "8f", 0.1953, 0.4338, 0.4746]], "relaxed_in": "r²SCAN", "starting_structure": "a measured one from the Crystallography Open Database"}, "ground_state": {"method": "r²SCAN", "program": "dft", "energy_above_hull_meV_per_atom": 0, "magnetic_order": "none"}, "notes_on_the_results": {"notes": ["Every transition is moved up by 0.65 eV, which makes the least direct gap 2.95 eV, as in HSE06. That is also its band gap, to within 0.02 eV.", "The transition across r²SCAN's least direct gap, at Γ, is weak: its Kane energy 2|p|²/m is 0.41 eV, as a mean over polarisations. The first transition at that point whose mean Kane energy is 1 eV or more lies 0.47 eV higher.", "Direct absorption that is under 1 per μm, but can still matter in a thick piece, begins at the least direct gap of 2.95 eV.", "Some polarisation reaches 1 per μm at 3.04 eV, and at 3.45 eV all of them do, a spread of 0.40 eV. The first polarisation lies perpendicular to the bc plane and the last at 27° from c, 61° apart.", "Up to 10 eV, the mean ε₂, smoothed by 0.1 eV, has peaks of 4.4 at 5.3 eV and 6.5 at 7.1 eV.", "Sunlight (AM1.5G) offers 2.2 mA/cm² above the band gap of 2.94 eV, of which a film 500 nm thick on a mirror, with no reflection at its front, absorbs 1.1. With only the radiative loss of a perfect absorber with that gap, a film's efficiency would be 2.7%."]}, "run_times": {"this_property": ["HSE06 single point with band energies (30 atoms, 18 k-points, bands at 4 k-points): 37 s on 32 vCPUs (AMD EPYC).", "r²SCAN single point with independent-particle optics (30 atoms, 24 k-points, 12-point k-mesh for the optics, 260 bands, k·p interpolation between the k-points): 2.5 min on 4 vCPUs (AMD EPYC).", "r²SCAN single point with independent-particle optics (30 atoms, 24 k-points, 1 k-point for the optics, 50 empty bands): 19 s on 16 vCPUs (AMD EPYC).", "Together these used 35 vCPU-minutes."]}}